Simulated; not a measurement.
{"material": "amorphous Nb₀.₆Ta₀.₄O₁.₈₂N₀.₄₅ on InAs", "family": "amorphous insulators on silicon, germanium and other cubic channels", "design": {"channel": "InAs", "host": "Nb", "guest": "Ta", "share": 0.4, "nitrogen": 0.2}, "what": "one cell of amorphous Nb₀.₆Ta₀.₄O₁.₈₂N₀.₄₅", "formula": "Nb18Ta12N14O54", "method": "Quenched from the melt with the learned potential PET-MAD, which also gave the vibrations, and relaxed with its cell in r²SCAN (our DFT code). The gap with vibrations is from one snapshot, so its difference from the gap at rest is noisy. A gap is at Γ. It passes over one filled level for every 20 anions, and up to as many empty ones that are spread over fewer than ten atoms. The optical permittivity is from r²SCAN in VASP.", "check_against_measurements": {"summary": "This method failed its check, against internal photoemission from one group on 12 channels and photoemission from seven groups on silicon. Between channels, a change in the insulator's conduction edge over the channel's valence edge was 0.68 eV off (root mean square), where 0.5 was allowed and predicting no change gives 0.70. A change of insulator was 0.69 eV off for electrons, against 0.64, and 0.87 for holes, against 0.92. Without silica, both were about twice as far off as predicting no change. Against internal photoemission, the conduction edges of insulators other than silica lay 0.5 eV too low on silicon, on average, and 0.5 eV too high on germanium. Barriers for holes were 0.7 eV too high on average, and Al₂O₃'s and HfO₂'s on silicon 0.9 to 2.3 eV too high. Nine of the alloy channels weren't compared, SiGe among them. The channel's gap, which the barrier for electrons subtracts, is unchecked, as are the density, the permittivity and the bonds.", "properties": {}}, "caveats": ["By our own rule, a cell is partly crystallised if its cations' strongest Bragg peak is over half a perfect crystal's. Glassy ones have 0.15 to 0.4 of it, and some lie between.", "The hybrid's gaps of these glasses can miss those of real films by about 2 eV either way. Silica's is 9.9 eV against a measured 8.9 (Afanas'ev and Stesmans, 2000)."], "quench_ps": 13.8, "partly_crystallised": false, "gap_ev": {"r2scan": 2.706, "hse06": 3.521, "dielectric_dependent_pbe0": 4.031, "dielectric_dependent_pbe0_with_vibrations": 3.842}, "cations": {"Nb": {"anions_around": 5.278, "median_bond_angstrom": 1.945}, "Ta": {"anions_around": 5.667, "median_bond_angstrom": 1.999}}, "largest_force_left_ev_angstrom": 0.047, "structure_from_learned_potential": {"lattice_angstrom": [[11.801, 0.0, 0.0], [0.0, 11.801, 0.0], [0.0, 0.0, 11.801]], "sites_fractional": [["N", 0.7498, 0.4111, 0.4374], ["Nb", 0.1703, 0.0323, 0.453], ["Nb", 0.5205, 0.5964, 0.9283], ["Nb", 0.9538, 0.3131, 0.9238], ["O", 0.9312, 0.9557, 0.1883], ["O", 0.4898, 0.3577, 0.2226], ["O", 0.1412, 0.0145, 0.1267], ["Nb", 0.1291, 0.9484, 0.7397], ["Nb", 0.027, 0.5898, 0.3231], ["O", 0.0967, 0.7299, 0.0161], ["O", 0.4373, 0.0882, 0.4526], ["N", 0.0231, 0.4117, 0.3785], ["Nb", 0.1071, 0.1667, 0.0986], ["Ta", 0.7248, 0.2502, 0.4881], ["N", 0.4799, 0.663, 0.0679], ["O", 0.6383, 0.5154, 0.238], ["O", 0.1752, 0.8038, 0.8013], ["O", 0.2656, 0.2339, 0.0652], ["Ta", 0.2302, 0.4018, 0.9961], ["O", 0.1518, 0.6038, 0.4231], ["Ta", 0.6948, 0.2286, 0.7978], ["Nb", 0.4304, 0.346, 0.7637], ["O", 0.2749, 0.0062, 0.3444], ["O", 0.0451, 0.154, 0.412], ["N", 0.5915, 0.5763, 0.4975], ["O", 0.1712, 0.3998, 0.5382], ["O", 0.9177, 0.8493, 0.8407], ["O", 0.3786, 0.4519, 0.6186], ["N", 0.055, 0.9554, 0.3595], ["Nb", 0.9074, 0.4224, 0.4931], ["O", 0.041, 0.5431, 0.1721], ["O", 0.9561, 0.5078, 0.6236], ["Ta", 0.3705, 0.769, 0.1648], ["O", 0.4127, 0.1438, 0.2217], ["N", 0.177, 0.5907, 0.6853], ["O", 0.0141, 0.1621, 0.9666], ["Nb", 0.491, 0.7095, 0.4009], ["O", 0.9603, 0.6281, 0.8306], ["O", 0.4408, 0.9111, 0.1631], ["N", 0.3145, 0.3611, 0.8611], ["O", 0.8865, 0.2779, 0.5459], ["Ta", 0.4795, 0.5118, 0.1608], ["O", 0.3673, 0.6281, 0.8667], ["O", 0.169, 0.2571, 0.2464], ["O", 0.8016, 0.1713, 0.3661], ["Nb", 0.1466, 0.2949, 0.4049], ["O", 0.4016, 0.2333, 0.6502], ["O", 0.6703, 0.6465, 0.9139], ["Nb", 0.4979, 0.5714, 0.6254], ["O", 0.3058, 0.7776, 0.017], ["O", 0.3783, 0.6474, 0.5274], ["Ta", 0.9251, 0.0681, 0.3128], ["N", 0.4236, 0.635, 0.275], ["O", 0.6998, 0.2889, 0.6543], ["O", 0.5329, 0.4607, 0.0084], ["O", 0.9758, 0.1696, 0.1952], ["N", 0.7994, 0.2895, 0.8967], ["N", 0.7683, 0.6635, 0.7017], ["Nb", 0.6682, 0.7775, 0.6696], ["N", 0.7082, 0.8485, 0.8087], ["O", 0.0318, 0.3611, 0.7923], ["N", 0.319, 0.3237, 0.3778], ["O", 0.184, 0.9437, 0.5858], ["O", 0.7466, 0.0786, 0.7931], ["Ta", 0.0732, 0.8826, 0.2184], ["Ta", 0.6874, 0.9605, 0.4589], ["Ta", 0.2244, 0.6958, 0.9078], ["O", 0.6788, 0.0931, 0.541], ["N", 0.1475, 0.5383, 0.9237], ["Nb", 0.4105, 0.2345, 0.4904], ["O", 0.8247, 0.9518, 0.3851], ["O", 0.7863, 0.8995, 0.6061], ["Nb", 0.4397, 0.0077, 0.2972], ["O", 0.0081, 0.7393, 0.2703], ["Nb", 0.9984, 0.6013, 0.024], ["O", 0.8748, 0.5885, 0.3877], ["Nb", 0.7053, 0.5617, 0.3691], ["O", 0.2064, 0.0476, 0.8097], ["O", 0.5226, 0.7053, 0.7082], ["Nb", 0.2408, 0.5405, 0.5533], ["N", 0.3199, 0.4495, 0.1249], ["O", 0.223, 0.7999, 0.2199], ["O", 0.5623, 0.2806, 0.4653], ["O", 0.983, 0.0156, 0.7106], ["O", 0.4216, 0.8462, 0.3679], ["O", 0.9239, 0.4608, 0.9796], ["Ta", 0.0485, 0.5205, 0.7558], ["O", 0.2247, 0.1777, 0.5072], ["O", 0.5985, 0.8377, 0.5187], ["O", 0.597, 0.9969, 0.3307], ["Ta", 0.8092, 0.7149, 0.8567], ["Ta", 0.3423, 0.2944, 0.2116], ["Nb", 0.8357, 0.9527, 0.7488], ["O", 0.5319, 0.4817, 0.7655], ["O", 0.643, 0.7145, 0.341], ["O", 0.8671, 0.6854, 0.0172], ["O", 0.5429, 0.2533, 0.8418], ["O", 0.0866, 0.3409, 0.0411]]}, "structure_after_r2scan": {"lattice_angstrom": [[11.696, 0.273, 0.009], [0.273, 11.866, -0.144], [0.009, -0.144, 11.516]], "sites_fractional": [["N", 0.7482, 0.4087, 0.4407], ["Nb", 0.1771, 0.0272, 0.4329], ["Nb", 0.5209, 0.599, 0.9278], ["Nb", 0.9674, 0.3145, 0.9103], ["O", 0.9253, 0.9491, 0.1744], ["O", 0.4934, 0.3496, 0.2209], ["O", 0.1385, 0.0024, 0.1058], ["Nb", 0.1405, 0.9515, 0.7251], ["Nb", 0.0213, 0.5906, 0.329], ["O", 0.0793, 0.7504, 0.0394], ["O", 0.4422, 0.0757, 0.4485], ["N", 0.0205, 0.4093, 0.3822], ["Nb", 0.1095, 0.157, 0.0886], ["Ta", 0.7245, 0.2489, 0.4867], ["N", 0.4628, 0.6547, 0.0718], ["O", 0.64, 0.5082, 0.2356], ["O", 0.1745, 0.8139, 0.8028], ["O", 0.2648, 0.2332, 0.0568], ["Ta", 0.2226, 0.4049, 0.0011], ["O", 0.1446, 0.602, 0.4306], ["Ta", 0.6972, 0.2398, 0.8063], ["Nb", 0.4313, 0.3497, 0.7672], ["O", 0.283, 0.0159, 0.3164], ["O", 0.0468, 0.149, 0.4057], ["N", 0.5929, 0.5811, 0.5078], ["O", 0.1745, 0.3966, 0.5393], ["O", 0.8986, 0.867, 0.8745], ["O", 0.3809, 0.4558, 0.6248], ["N", 0.0635, 0.9511, 0.3398], ["Nb", 0.9044, 0.4188, 0.5015], ["O", 0.0358, 0.5356, 0.1726], ["O", 0.9426, 0.5115, 0.6361], ["Ta", 0.3729, 0.7672, 0.176], ["O", 0.4336, 0.1407, 0.2028], ["N", 0.1654, 0.5852, 0.6986], ["O", 0.0265, 0.1617, 0.9466], ["Nb", 0.484, 0.7074, 0.4087], ["O", 0.9667, 0.6632, 0.8395], ["O", 0.4447, 0.905, 0.1473], ["N", 0.3116, 0.3701, 0.8639], ["O", 0.8882, 0.2754, 0.551], ["Ta", 0.483, 0.5, 0.1607], ["O", 0.3646, 0.6359, 0.8575], ["O", 0.1728, 0.2466, 0.2412], ["O", 0.8033, 0.1687, 0.3629], ["Nb", 0.1463, 0.2885, 0.4025], ["O", 0.4047, 0.2344, 0.6531], ["O", 0.6608, 0.6635, 0.9292], ["Nb", 0.494, 0.5776, 0.6344], ["O", 0.2959, 0.7811, 0.0229], ["O", 0.3724, 0.651, 0.5363], ["Ta", 0.9283, 0.0584, 0.3043], ["N", 0.4252, 0.6259, 0.284], ["O", 0.6943, 0.2908, 0.6569], ["O", 0.5436, 0.4613, 0.0074], ["O", 0.9779, 0.1597, 0.1836], ["N", 0.8087, 0.3062, 0.8961], ["N", 0.7694, 0.6679, 0.7185], ["Nb", 0.667, 0.781, 0.674], ["N", 0.6952, 0.8581, 0.8142], ["O", 0.0465, 0.3579, 0.7788], ["N", 0.32, 0.3141, 0.3751], ["O", 0.1949, 0.9387, 0.5672], ["O", 0.7491, 0.0881, 0.806], ["Ta", 0.0699, 0.8665, 0.1889], ["Ta", 0.6929, 0.9571, 0.4616], ["Ta", 0.2244, 0.7018, 0.9086], ["O", 0.6833, 0.0923, 0.5423], ["N", 0.1529, 0.5522, 0.9418], ["Nb", 0.4103, 0.2225, 0.4893], ["O", 0.8335, 0.9492, 0.3873], ["O", 0.7869, 0.8952, 0.6106], ["Nb", 0.4505, 0.0056, 0.2792], ["O", 0.0042, 0.7355, 0.2688], ["Nb", 0.9973, 0.6126, 0.0323], ["O", 0.869, 0.5888, 0.3964], ["Nb", 0.7043, 0.5596, 0.3706], ["O", 0.2112, 0.0565, 0.7932], ["O", 0.5241, 0.7082, 0.7223], ["Nb", 0.235, 0.5361, 0.5637], ["N", 0.3196, 0.4431, 0.1285], ["O", 0.2216, 0.7931, 0.228], ["O", 0.56, 0.2723, 0.4605], ["O", 0.982, 0.9992, 0.7116], ["O", 0.4209, 0.8412, 0.3477], ["O", 0.9445, 0.4834, 0.9307], ["Ta", 0.0313, 0.5261, 0.7721], ["O", 0.227, 0.1708, 0.5034], ["O", 0.5955, 0.8421, 0.521], ["O", 0.6063, 0.9848, 0.3228], ["Ta", 0.8015, 0.7292, 0.8723], ["Ta", 0.3461, 0.2863, 0.2051], ["Nb", 0.8322, 0.9555, 0.7601], ["O", 0.5325, 0.4845, 0.7736], ["O", 0.6389, 0.7078, 0.3429], ["O", 0.8538, 0.6809, 0.0348], ["O", 0.5451, 0.2643, 0.8564], ["O", 0.0755, 0.3426, 0.0422]]}, "run_times": ["r²SCAN and HSE06 on the channel's crystal in our DFT code (8 atoms): 52 s on 16 vCPUs (AMD EPYC).", "melt, quench and vibrations of the glass with PET-MAD, 6 runs (98 atoms): 921 to 2,043 s each on 4 vCPUs (AMD EPYC, Intel Xeon).", "r²SCAN relaxation of the glass in our DFT code, 6 runs (98 atoms): 343 to 698 s each on 16 vCPUs (AMD EPYC, Intel Xeon).", "levels of the glass in our DFT code, once with HSE06 and twice with dielectric-dependent PBE0, 6 runs (98 atoms): 243 to 594 s each on 16 vCPUs (AMD EPYC, Intel Xeon).", "melt and quench of the insulator on the channel with PET-MAD, 10 runs (246 atoms): 672 to 1,440 s each on 16 vCPUs (AMD EPYC, Intel Xeon).", "r²SCAN relaxation of the stack in our DFT code, 10 runs (246 atoms): 361 to 1,304 s each on 16 vCPUs (AMD EPYC, Intel Xeon)."]}